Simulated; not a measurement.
{"formula": "CuAu2PS4", "space_group": "P1", "property": "Mössbauer parameters", "of": {"nucleus": "197Au"}, "method": {"name": "r²SCAN", "program": "dft", "known_error": "Those of linear gold(I) were 11 to 38% too small, and those of square-planar gold(III) up to 1.9 mm/s off, most of all where the measured one is near zero."}, "notes": ["Spin–orbit coupling is left out, which can move the gradients at and beside Au. In our tests it moved some heavy elements' by next to nothing, and Bi's in Bi₂Se₃ by over half.", "The remaining notes are on the crystal's structure and ground state.", "r²SCAN puts Cu's and Ag's filled d levels too high, so such a compound's gap is typically 0.6 to 1.1 eV too narrow, and can close.", "With spin–orbit coupling a gap in r²SCAN is usually too narrow, so it needn't be nearer the real one than the gap without."], "values": {"sites": {"Au1": {"isomer_shift_mm_per_s": null, "quadrupole_splitting_mm_per_s": -4.09, "Vzz_1e21_V_per_m2": -38.5, "asymmetry": 0.06, "Vzz_axis": "at 20° to its shortest bond (to S)"}, "Au2": {"isomer_shift_mm_per_s": null, "quadrupole_splitting_mm_per_s": -4.14, "Vzz_1e21_V_per_m2": -38.9, "asymmetry": 0.18, "Vzz_axis": "towards a neighbouring S"}}}, "structure": {"cell": {"a": 5.914, "b": 5.968, "c": 6.129, "alpha": 118.1, "beta": 116.71, "gamma": 90.58}, "sites": [["Cu", "1a", 0, 0, 0], ["Au", "1a", 0.4802, 0.6387, 0.9466], ["Au", "1a", 0.4966, 0.7229, 0.4809], ["P", "1a", 0.7648, 0.2374, 0.4895], ["S", "1a", 0.0365, 0.5904, 0.6863], ["S", "1a", 0.4127, 0.2654, 0.2027], ["S", "1a", 0.697, 0.1824, 0.7728], ["S", "1a", 0.9074, 0.936, 0.291]], "relaxed_in": "r²SCAN", "starting_structure": "a calculated one from the Alexandria database"}, "ground_state": {"method": "r²SCAN", "program": "dft", "energy_above_hull_meV_per_atom": 57, "magnetic_order": "none"}, "notes_on_the_results": {"notes": ["The parameters are for atoms at rest. Velocities are for the γ ray of 77.3 keV. The splitting has the sign of eQVzz, for the ground level's tabulated quadrupole moment Q of +547 mb (Stone, IAEA, INDC(NDS)-0833, 2021). A site's number counts its element's sites in the structure's order.", "At Au1 the isomer shift comes out as +0.40 mm/s.", "At Au2 the isomer shift comes out as +1.10 mm/s.", "By Löwdin's projections in the DFT code, Au1's d orbitals hold 9.71 electrons, and dxy + dx²−y² − (dxz + dyz)/2 − dz² is +0.17, with z along the axis of Vzz; Au2's d orbitals hold 9.70 electrons, and dxy + dx²−y² − (dxz + dyz)/2 − dz² is +0.21, with z along the axis of Vzz. These counts move charge from anions to cations, so they compare only between sites with like neighbours, and to about 0.03 electron. A positive imbalance makes Vzz more positive, but uneven p orbitals, which aren't counted, often outweigh it.", "The isomer shift is against a source in Pt, from the density at the nucleus by a straight line that is fitted to the measured shifts of 12 sites. It misses those by nearly a fifth of their range, so the shift isn't given as a value."]}, "run_times": {"this_property": ["r²SCAN single point with electric field gradients (8 atoms, 252 k-points): 39 s on 4 vCPUs (Intel Xeon).", "r²SCAN single point (8 atoms, 252 k-points): 16 s on 16 vCPUs (AMD EPYC).", "Together these used 6.9 vCPU-minutes."]}}